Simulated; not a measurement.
{"formula": "Fe7Sn8", "space_group": "P2/m", "property": "Mössbauer parameters", "of": {"nucleus": "119Sn"}, "method": {"name": "r²SCAN", "program": "dft", "known_error": "In our tests its isomer shifts missed 27 measured ones by 0.12 mm/s on average, and its splittings were typically a quarter off, and too large for tin(II)."}, "notes": ["The parameters are for atoms at rest. Velocities are for the γ ray of 23.87 keV. The splitting has the sign of eQVzz, for the excited level's tabulated quadrupole moment Q of −132 mb (Stone, IAEA, INDC(NDS)-0833, 2021). A site's number counts its element's sites in the structure's order.", "The hyperfine field rests on the calculated magnetic order, leaves out its orbital and dipolar parts, and isn't given as a value. At Sb in Pd₂MnSb it was 15% too large (Phys. Rev. C 13, OSTI 7362589).", "The isomer shift is against CaSnO₃ or SnO₂, from the density at the nucleus by a straight line that is fitted to the measured shifts of 27 sites. How well it ranks similar crystals hasn't been tested.", "Spin–orbit coupling is left out, which can move the gradients at and beside Sn. In our tests it moved some heavy elements' by next to nothing, and Bi's in Bi₂Se₃ by over half.", "The gradients are those of the magnetic state, whose order, uneven filling of the orbitals or slight distortion can give a site a gradient or an asymmetry that the structure's symmetry forbids.", "The remaining notes are on the crystal's structure and ground state.", "r²SCAN puts the magnetic metals Cr, Fe and Co too low in energy beside many of their compounds, so one that has been made can seem unstable, most of all where that element is among its competing phases. r²SCAN puts grey tin, the reference for Sn, about 0.1 eV per atom too far below white tin, the metal (against the real difference in Mehl et al., arXiv:2010.07168). So a metal's formation energy can be about 0.1 eV too high for each Sn atom, as our fit to measured intermetallics also finds, with a wide scatter. That changes its energy above the hull only where elemental Sn is a competing phase.", "r²SCAN can give a metal moments that are too large, or that the real one lacks, and can choose the wrong order."], "values": {"sites": {"Sn1": {"isomer_shift_mm_per_s": 1.85, "quadrupole_splitting_mm_per_s": -1.33, "Vzz_1e21_V_per_m2": 15.3, "asymmetry": 0.54, "Vzz_axis": "along b", "contact_hyperfine_field_T": null}, "Sn2": {"isomer_shift_mm_per_s": 2.02, "quadrupole_splitting_mm_per_s": 1.07, "Vzz_1e21_V_per_m2": -12.5, "asymmetry": 0.43, "Vzz_axis": "along b", "contact_hyperfine_field_T": null}, "Sn3": {"isomer_shift_mm_per_s": 1.79, "quadrupole_splitting_mm_per_s": 1.68, "Vzz_1e21_V_per_m2": -19.6, "asymmetry": 0.42, "Vzz_axis": "along b", "contact_hyperfine_field_T": null}, "Sn4": {"isomer_shift_mm_per_s": 2.15, "quadrupole_splitting_mm_per_s": 1.67, "Vzz_1e21_V_per_m2": -19.9, "asymmetry": 0.3, "Vzz_axis": "towards a neighbouring Fe", "contact_hyperfine_field_T": null}}, "mean_isomer_shift_mm_per_s": 1.95}, "structure": {"cell": {"a": 5.315, "b": 4.329, "c": 12.117, "beta": 97.47}, "sites": [["Fe", "1a", 0, 0, 0], ["Fe", "1d", 0.5, 0, 0], ["Fe", "1f", 0, 0.5, 0.5], ["Fe", "2m", 0.3074, 0, 0.2063], ["Fe", "2n", 0.1317, 0.5, 0.2935], ["Sn", "2m", 0.187, 0, 0.8085], ["Sn", "2m", 0.2417, 0, 0.4345], ["Sn", "2n", 0.2699, 0.5, 0.0724], ["Sn", "2n", 0.3722, 0.5, 0.6668]], "relaxed_in": "r²SCAN", "starting_structure": "a guess, made by putting other elements into another crystal's structure, and relaxing or resizing it with learned potentials"}, "ground_state": {"method": "r²SCAN", "program": "dft", "energy_above_hull_meV_per_atom": 129, "magnetic_order": "ferromagnetic"}, "notes_on_the_results": {"notes": ["At Sn1 the calculation gives a contact hyperfine field of +13.4 T, counted as positive along the crystal's net spin moment.", "At Sn2 the calculation gives a contact hyperfine field of +16.9 T, counted as positive along the crystal's net spin moment.", "At Sn3 the calculation gives a contact hyperfine field of +2.6 T, counted as positive along the crystal's net spin moment.", "At Sn4 the calculation gives a contact hyperfine field of +25.0 T, counted as positive along the crystal's net spin moment.", "By Löwdin's projections, Sn1's valence shell holds 1.49 s and 2.96 p electrons, of which the p orbital along the axis of Vzz holds 0.88 electrons, and the two across it 1.04 each on average; Sn3's valence shell holds 1.50 s and 2.97 p electrons, of which the p orbital along the axis of Vzz holds 1.16 electrons, and the two across it 0.91 each on average; Sn4's valence shell holds 1.53 s and 2.72 p electrons, of which the p orbital along the axis of Vzz holds 1.08 electrons, and the two across it 0.82 each on average. These counts move charge from anions to cations, so they compare only between sites with like neighbours, and to about 0.03 electron. In our tests such counts followed large changes of a gradient, but not always those of about 10%. In a few test crystals an s electron was worth about +3.6 mm/s of shift, and a p electron −0.4."]}, "run_times": {"this_property": ["r²SCAN single point with electric field gradients, 2 runs (15 atoms, spin-polarised): 81 s (320 k-points) and 3.7 min (720 k-points) on 16 vCPUs (AMD EPYC).", "r²SCAN single point (15 atoms, 336 k-points, spin-polarised): 1.7 min on 16 vCPUs (AMD EPYC).", "Together these used 1.8 vCPU-hours."]}}